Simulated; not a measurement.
{"formula": "Ca2ZnBi2", "space_group": "Cmc2_1", "property": "Seebeck coefficient against doping and temperature", "of": {"carriers": "holes"}, "method": {"name": "Boltzmann equation at a constant relaxation time, on r²SCAN's bands with spin–orbit coupling and without rVV10", "program": "The DFT code and BoltzTraP2 26.3.1", "known_error": "In our tests on six undoped semimetals at 300 K, it had the wrong sign in four, and missed the measured coefficients by 9 to 177 μV/K. In later tests with the DFT code on ScAs and WSi₂, whose bands overlap by over 1 eV, it had the right signs, and missed their small coefficients by up to 7 μV/K. Our only test on a doped crystal whose bands overlap by over 0.1 eV in r²SCAN was Cu₃SbSe₄, which is really a semiconductor, and there it missed measured coefficients by up to 340 μV/K. Our checks add no k-points between the lines that a note describes, so a value can occasionally be off by several times what they show, above all where many bands cross near an edge, as in a supercell."}, "notes": ["Each mass is that of one parabolic band with as many holes and the same conductivity or Seebeck coefficient. Those are of the holes alone, and count the undoped crystal's own among them.", "The values without an axis are for grains of all orientations side by side.", "While one sign of carrier conducts, the coefficient depends on how the relaxation time changes with energy, and not on its length. The second set of values has scattering in proportion to the density of states, which in doped crystals missed measurements by more, nearly always falling short, and sometimes had the wrong sign. Among undoped semimetals it had the measured sign in CoSi, NbP, NbAs, TaAs and ScAs, but on r²SCAN's bands not in Fe₂VAl.", "Doping only moves the Fermi level in the static crystal's bands, which is crude at 10²¹ per cm³. Phonon drag and polarons are left out, and whether the crystal can be so doped or so heated isn't calculated.", "The remaining notes are on the crystal's structure and ground state.", "Without spin–orbit coupling, the gap in r²SCAN+rVV10 of a compound of Pb, Bi or Po can be far wider than the real one, as it is in PbTe and Bi₂Te₃.", "With spin–orbit coupling a gap in r²SCAN+rVV10 is usually too narrow, so it needn't be nearer the real one than the gap without."], "caution": "Some of these results are doubtful; see the notes after them.", "structure": {"cell": {"a": 4.629, "b": 17.256, "c": 7.296}, "sites": [["Ca", "4a", 0, 0.0162, 0], ["Ca", "4a", 0, 0.2028, 0.3004], ["Zn", "4a", 0, 0.4094, 0.1629], ["Bi", "4a", 0, 0.1697, 0.7613], ["Bi", "4a", 0, 0.429, 0.7758]], "relaxed_in": "r²SCAN+rVV10", "starting_structure": "a calculated one, made by putting other elements into a structure from the Materials Project or the Crystallography Open Database and relaxing it with the learned potential PET-OMat"}, "values": {"net_doping_per_cm3": [1e+18, 1e+19, 1e+20, 1e+21], "seebeck_coefficient_microvolt_per_K": {"300 K": [-15, -9, 41, null], "600 K": [-19, -11, 55, 31], "900 K": [-20, -13, 50, 45]}, "seebeck_coefficient_with_scattering_by_density_of_states_microvolt_per_K": {"300 K": [-2, 4, 26, null], "600 K": [3, 7, 33, 3], "900 K": [8, 11, 29, 4]}, "seebeck_coefficient_by_axis_microvolt_per_K": {"a": {"300 K": [-51, -47, 34, null], "600 K": [-74, -68, 23, 34], "900 K": [-85, -80, -3, 49]}, "b": {"300 K": [26, 31, 48, null], "600 K": [53, 58, 81, 20], "900 K": [70, 74, 96, 32]}, "c": {"300 K": [24, 27, 41, null], "600 K": [39, 44, 70, 35], "900 K": [48, 53, 84, 51]}}, "conductivity_over_relaxation_time_1e18_per_ohm_m_s": {"300 K": [5.7, 5.6, 7.5, null], "600 K": [7.2, 7.1, 8.6, 44], "900 K": [9.4, 9.4, 10, 43]}, "conductivity_over_relaxation_time_by_axis_1e18_per_ohm_m_s": {"a": {"300 K": [9.0, 8.5, 8.1, null], "600 K": [12, 11, 10, 50], "900 K": [15, 15, 13, 49]}, "b": {"300 K": [3.5, 3.6, 6.6, null], "600 K": [4.4, 4.5, 7.2, 35], "900 K": [5.7, 5.8, 8.2, 34]}, "c": {"300 K": [4.6, 4.8, 7.9, null], "600 K": [5.6, 5.8, 8.5, 46], "900 K": [7.1, 7.3, 9.6, 45]}}, "undoped_seebeck_coefficient_microvolt_per_K": {"300 K": -16, "600 K": -20, "900 K": -21}, "undoped_seebeck_coefficient_with_scattering_by_density_of_states_microvolt_per_K": {"300 K": -3, "600 K": 2, "900 K": 8}, "undoped_seebeck_coefficient_by_axis_microvolt_per_K": {"a": {"300 K": -51, "600 K": -75, "900 K": -86}, "b": {"300 K": 25, "600 K": 53, "900 K": 70}, "c": {"300 K": 24, "600 K": 39, "900 K": 48}}, "undoped_conductivity_over_relaxation_time_1e18_per_ohm_m_s": {"300 K": 5.7, "600 K": 7.2, "900 K": 9.4}, "undoped_conductivity_over_relaxation_time_by_axis_1e18_per_ohm_m_s": {"a": {"300 K": 9.1, "600 K": 12, "900 K": 15}, "b": {"300 K": 3.5, "600 K": 4.4, "900 K": 5.7}, "c": {"300 K": 4.6, "600 K": 5.6, "900 K": 7.1}}, "undoped_carriers_of_each_sign_per_cm3": {"300 K": 3.2e+19, "600 K": 4.5e+19, "900 K": 6.5e+19}, "fermi_level_below_the_valence_band_top_eV": {"300 K": [0.11, 0.12, 0.22, null], "600 K": [0.12, 0.13, 0.22, 0.68], "900 K": [0.12, 0.13, 0.21, 0.67]}, "conductivity_mass_in_electron_masses": {"300 K": [0.31, 0.32, 0.39, null], "600 K": [0.35, 0.36, 0.4, 0.64], "900 K": [0.39, 0.4, 0.43, 0.66]}, "seebeck_mass_in_electron_masses": {"300 K": [0.28, 0.29, 0.35, null], "600 K": [0.32, 0.33, 0.38, 0.51], "900 K": [0.37, 0.37, 0.4, 0.51]}, "highest_power_factor_over_relaxation_time_1e10_W_per_m_K2_s": {"300 K": 1.8, "600 K": 6.2, "900 K": 12}, "doping_at_that_power_factor_per_cm3": {"300 K": 2e+20, "600 K": 3e+20, "900 K": 4e+20}, "seebeck_coefficient_at_that_power_factor_microvolt_per_K": {"300 K": 36, "600 K": 57, "900 K": 70}, "overlap_of_these_bands_eV": 0.18}, "ground_state": {"method": "r²SCAN+rVV10", "program": "dft", "energy_above_hull_meV_per_atom": 8, "magnetic_order": "none"}, "notes_on_the_results": {"notes": ["The undoped crystal's own electrons and holes change the coefficient by 10 μV/K or more up to 10¹⁹ per cm³ at 300 K, up to 10²⁰ at 600 K and up to 10²⁰ at 900 K, and the second set's often at heavier doping and lower temperature too. Those values, of which some even have their sign reversed, hang on the overlap, and on giving electrons and holes the same relaxation time. r²SCAN can close a real gap. HSE06 gives these bands no gap.", "The bands have an overlap of 0.18 eV, against a gap of 0.26 eV without spin–orbit coupling. A narrow gap or an overlap can change much with the method, and these results with it.", "Within 0.3 eV of their top, the valence bands have maxima at a point near k = (0.04, 0.18, 0) (2 valleys, in one spin–orbit branch) and at a point near k = (0.02, 0, 0) (2 valleys, in one spin–orbit branch, 0.23 eV lower). Here k is in the reciprocal axes of the conventional cell. Valleys with a barrier of under 15 meV between them count as one. Where the coupling parts the spins, a valley that is named for a point may lie beside it. Where two bands cross, the interpolation can make the crossing look like a valley.", "The sums count the calculated bands' states within 1.2 eV of the band edges, with BoltzTraP2's limit on the Fermi function's argument (fd._FD_XMAX) set to 60. For the second set, our script finds the mean squared velocity at each energy in bins of 0.005 meV, on up to eight randomly shifted k-meshes.", "BoltzTraP2 interpolated the bands from 1,197 k-points that symmetry leaves distinct, and misses further points near the edges by about 2 meV. The crystal's lattice planes lie up to 8.6 Å apart, so each k-point near a band edge was put on a line of 16 across the zone, at right angles to those planes. As a check, the sums were repeated with lines of half as many, and with a Fourier series that is smoother from one line to the next, and on a coarser mesh of the interpolated bands, each time with other random shifts. That changes the given tables of Seebeck coefficients and conductivities by 4% or less, with a coefficient's size taken as at least 86 μV/K and at most 500.", "The undoped values hang on the overlap, and the coefficient above all on the assumption that electrons and holes have the same relaxation time. At 600 and 900 K the two sets disagree even in its sign, so the bands alone don't settle it.", "A null Seebeck coefficient at one doping is where the Fermi level would lie over 0.5 eV beyond the overlap, which wasn't calculated.", "The highest power factor is sought among the dopings of 10¹⁷ to 10²¹ per cm³ that give the coefficient the carriers' own sign, and leave the Fermi level within 0.5 eV of the overlap. At 300, 600 and 900 K its coefficient is under 100 μV/K in size, so the carriers' own conduction of heat would leave a poor thermoelectric.", "The remaining notes are on the crystal's structure and ground state.", "Spin–orbit coupling takes the ground state's density of states at the Fermi level from 0.00 to 0.02 per eV per atom."]}, "run_times": {"this_property": ["r²SCAN single point, 2 runs (10 atoms): 12 s (36 k-points) and 30 s (160 k-points) on 4 vCPUs (AMD EPYC).", "r²SCAN single point with band energies (10 atoms, 120 k-points, bands at 83 k-points): 16 s on 16 vCPUs (AMD EPYC).", "r²SCAN single point with band energies, 3 runs (10 atoms, 120 k-points): from 25 s (bands at 12 k-points) to 46 s (bands at 16 k-points) on 4 vCPUs (AMD EPYC), summing to 1.9 min.", "r²SCAN+SOC single point with band energies, 4 runs (10 atoms, 80 k-points): from 33 s (bands at 37 k-points) to 3.3 min (bands at 252 k-points) on 16 vCPUs (AMD EPYC), summing to 6.1 min.", "r²SCAN+SOC single point with band energies, 3 runs (10 atoms, 80 k-points): from 4.6 min to 8.4 min (both of those: bands at 234 k-points) on 16 vCPUs (Intel Xeon), summing to 19 min.", "BoltzTraP2, band interpolation and Boltzmann transport, 4 runs (10 atoms, 14 bands): from 36 s to 75 s (both of those: 1,197 irreducible k-points) on 4 vCPUs (Intel Xeon), summing to 3.6 min.", "BoltzTraP2, band interpolation and search for valleys (10 atoms, 14 bands, 502 irreducible k-points): 13 s on 4 vCPUs (AMD EPYC).", "Together these used 7.1 vCPU-hours."]}}